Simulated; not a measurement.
{"formula": "Sr7Os4O19", "space_group": "C2/m", "property": "magnetic ground state among collinear orders", "method": {"name": "r²SCAN", "program": "dft", "known_error": "On oxides and halides that come out as metals without a U in our tests, it told rightly whether a magnet has a net moment or is an antiferromagnet in 25 of 44, and gave moments to 32 of 38 that have no magnetic order. Its competing phases and elements may have used one too. Put on one zero, their energies agreed within 0.13 meV per atom in nine of ten, but about one magnetic run in fifty ended in another state."}, "notes": ["The moments are spins alone, and a site's is that within a sphere whose radius is about 0.4 of its atom's shortest bond. That holds only a third to three quarters of a 4d or 5d ion's spin.", "A label such as Os1 counts that element's sites, in the structure's order.", "The values with spin–orbit coupling rest on a further run, with no atom moved and the spins started along c. All the others leave it out.", "Without a U, r²SCAN can turn an insulating oxide or halide with moments into a metal.", "The magnetic orders were compared without spin–orbit coupling, which is strong on Os, and can change which is lowest.", "r²SCAN can give a metal moments that are too large, or that the real one lacks, and can choose the wrong order."], "caution": "Some of these results are doubtful; see the notes after them.", "structure": {"cell": {"a": 13.645, "b": 5.569, "c": 10.387, "beta": 98.66}, "sites": [["Sr", "2a", 0, 0, 0], ["Sr", "4i", 0.0832, 0, 0.6674], ["Sr", "4i", 0.2934, 0, 0.9113], ["Sr", "4i", 0.3606, 0, 0.5448], ["Os", "4i", 0.1695, 0, 0.2822], ["Os", "4i", 0.4654, 0, 0.1771], ["O", "2b", 0, 0.5, 0], ["O", "4i", 0.103, 0, 0.4316], ["O", "4i", 0.1981, 0, 0.1175], ["O", "4i", 0.4535, 0, 0.3552], ["O", "8j", 0.0709, 0.2541, 0.2158], ["O", "8j", 0.1263, 0.2542, 0.8753], ["O", "8j", 0.2428, 0.2614, 0.6518]], "relaxed_in": "r²SCAN", "starting_structure": "a calculated one from the Materials Cloud three-dimensional crystals database, as copied in the data set Massive Atomic Diversity"}, "values": {"magnetic_order": "antiferromagnetic", "kind_of_order_is_decided_in_this_method": true, "net_moment_μB_per_formula_unit": 0.0, "site_moments_μB": {"Os1": [0.52, -0.52], "Os2": [0.91, -0.91], "O4": [0.16, -0.16], "O6": [0.12, -0.12], "O7": [0.11, -0.11]}, "with_spin_orbit": {"sizes_of_spin_moments_μB": {"Os": {"from": 0.5, "to": 0.85}, "O": {"from": 0.0, "to": 0.14}}}, "without_it_on_the_same_k_points": {"sizes_of_spin_moments_μB": {"Os": {"from": 0.52, "to": 0.91}, "O": {"from": 0.0, "to": 0.16}}}, "list_of_orders": [{"order": "spins opposed in none of the Os2–Os2 pairs at 3.91 Å, all of the Os1–Os2 pairs at 3.99 Å, none at 4.34 Å and none of the Os1–Os1 pairs at 5.47 Å", "energy_meV_per_magnetic_atom": -13.8}, {"order": "the ground state's order (spins opposed in all of the Os2–Os2 pairs at 3.91 Å, all of the Os1–Os2 pairs at 3.99 Å, none at 4.34 Å and none of the Os1–Os1 pairs at 5.47 Å)", "energy_meV_per_magnetic_atom": -11.8}, {"order": "spins opposed in all of the Os2–Os2 pairs at 3.91 Å, all of the Os1–Os2 pairs at 3.99 Å, none at 4.34 Å and all of the Os1–Os1 pairs at 5.47 Å", "energy_meV_per_magnetic_atom": -10.1}, {"order": "spins opposed in none of the Os2–Os2 pairs at 3.91 Å, all of the Os1–Os2 pairs at 3.99 Å, all at 4.34 Å and none of the Os1–Os1 pairs at 5.47 Å", "energy_meV_per_magnetic_atom": 0}]}, "ground_state": {"method": "r²SCAN", "program": "dft", "energy_above_hull_meV_per_atom": 0}, "notes_on_the_results": {"notes": ["By their coarse meshes of k-points, the list's energies can be several meV off.", "Spins are opposed in all of the Os2–Os2 pairs at 3.93 Å and in all of the Os1–Os2 pairs at 3.97 Å. The pairs that O bridges at over 140° are Os–O–Os at 3.93 Å (180°) and 3.97 Å (171°), all opposed.", "This is the lowest state found from 27 collinear starts. The list's distances and energies, per Os, are from rougher runs with fewer k-points, on the structure relaxed from parallel spins. With the two compared states relaxed and with the full k-points, this state lies 27 meV per Os below the state that parallel spins led to. The order that is lowest in the list has no final run to set against this one, so the pattern of the opposed spins is in doubt. Some spins of a parallel start turned over by themselves, so there is no relaxed parallel state to compare with. The list leaves out further states, from −9.0 up.", "This order ends lower than in the list, after a relaxation that shifts atoms by up to 0.05 Å."]}}